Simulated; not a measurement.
{"series": "Core levels of the products of the adsorption of Sn(NMe2)4 on Si(100)", "what_changes": "how the surface is ended", "about": "These values are gathered from the members' own records, and the series may have further members that aren't given here. A pair of members is compared in the methods that have both. The methods disagree on it if two put it in opposite orders, each by more than any stated margin, and it's otherwise too close to tell if one is within that margin. Signs are counted likewise. A percentage is null where the mean size is within the margin. Agreement between methods doesn't show that they're right.", "quantities": [{"quantity": "Sn 3d5/2 binding energy from the clean face's vacuum level, in eV", "methods_and_checks": ["Plane-wave PAW DFT in VASP 6.6.1, as the difference of total energies with and without a core hole, corrected on a surface for the hole's periodic images. Each functional takes the same structure, which r²SCAN+rVV10 in our DFT code relaxed, mostly from a learned potential's proposal. Each element's binding energies are tied to one measured line, so the functionals' agreement on their size shows little, and it's their changes between members that test them. The runs have a frozen core, and on our test molecules r²SCAN's 2p shifts of Al, Si, P and S were on average 6 to 7% larger than all-electron PySCF's, by up to 0.6 eV, and some metals' were off by as large a share or more. A small shift whose initial- and final-state parts nearly cancel can be off by a larger one. A member with unlike atoms of an element gives the sort that its note names. Unless the quantity names an element, that atom can be of another element from one member to the next, as the one that binds comes first. Outside metals each face has its own zero, its vacuum level, so a change of binding energy between faces includes that of their potentials, and spectra wouldn't show it as it stands. Members can differ in their site and coverage, and their own records have the known errors."], "members": [{"member": "bare Si(100), with buckled dimers (p(2×2))", "note": "3d5/2 of Sn in C6H18N3Sn, bonded to 3 N; its sort is unchecked against measurements", "r²SCAN": 491.46, "HSE06": 491.56, "PBEsol": 491.19}, {"member": "Si(100)-(2×1), with one Cl on each dimer atom", "note": "3d5/2 of Sn in C4H12N2Sn, bonded to 2 N, and to 2 Cl of the surface; its own record has a doubt; its sort is unchecked against measurements. Its energy was slow to settle, probably as electrons drifted into a level that the hole pulls down, so every functional's value may include some or all of that transfer.", "HSE06": 492.36, "PBEsol": 491.88}, {"member": "Si(100)-(2×1), with one F on each dimer atom", "note": "3d5/2 of Sn in C6H18N3Sn, bonded to 3 N, and to F of the surface; its sort is unchecked against measurements", "r²SCAN": 492.57, "HSE06": 492.7, "PBEsol": 492.33}, {"member": "Si(100)-(2×1), with one H on each dimer atom", "note": "3d5/2 of Sn in C6H18N3Sn, bonded to 3 N, and to Si of the surface; its sort is unchecked against measurements", "r²SCAN": 490.41, "HSE06": 490.45, "PBEsol": 490.24}, {"member": "Si(100)-(2×1), with one OH and one H on each dimer, and every OH on the same side of the row", "note": "3d5/2 of Sn in C6H19N3Sn, bonded to 3 N, and to Si of the surface; its sort is unchecked against measurements", "r²SCAN": 491.1, "HSE06": 491.22, "PBEsol": 490.85}]}, {"quantity": "shift from free Sn(NMe2)4's Sn bonded to 4 N, in eV", "methods_and_checks": ["Plane-wave PAW DFT in VASP 6.6.1, as the difference of total energies with and without a core hole, corrected on a surface for the hole's periodic images. Each functional takes the same structure, which r²SCAN+rVV10 in our DFT code relaxed, mostly from a learned potential's proposal. Each element's binding energies are tied to one measured line, so the functionals' agreement on their size shows little, and it's their changes between members that test them. The runs have a frozen core, and on our test molecules r²SCAN's 2p shifts of Al, Si, P and S were on average 6 to 7% larger than all-electron PySCF's, by up to 0.6 eV, and some metals' were off by as large a share or more. A small shift whose initial- and final-state parts nearly cancel can be off by a larger one. A member with unlike atoms of an element gives the sort that its note names. Unless the quantity names an element, that atom can be of another element from one member to the next, as the one that binds comes first. Outside metals each face has its own zero, its vacuum level, so a change of binding energy between faces includes that of their potentials, and spectra wouldn't show it as it stands. Members can differ in their site and coverage, and their own records have the known errors."], "members": [{"member": "bare Si(100), with buckled dimers (p(2×2))", "note": "3d5/2 of Sn in C6H18N3Sn, bonded to 3 N; counted from free Sn(NMe2)4's Sn bonded to 4 N; its sort is unchecked against measurements", "r²SCAN": -0.02, "HSE06": -0.02, "PBEsol": -0.13}, {"member": "Si(100)-(2×1), with one Cl on each dimer atom", "note": "3d5/2 of Sn in C4H12N2Sn, bonded to 2 N, and to 2 Cl of the surface; counted from free Sn(NMe2)4's Sn bonded to 4 N; its own record has a doubt; its sort is unchecked against measurements. Its energy was slow to settle, probably as electrons drifted into a level that the hole pulls down, so every functional's value may include some or all of that transfer.", "HSE06": 0.78, "PBEsol": 0.55}, {"member": "Si(100)-(2×1), with one F on each dimer atom", "note": "3d5/2 of Sn in C6H18N3Sn, bonded to 3 N, and to F of the surface; counted from free Sn(NMe2)4's Sn bonded to 4 N; its sort is unchecked against measurements", "r²SCAN": 1.09, "HSE06": 1.11, "PBEsol": 1.0}, {"member": "Si(100)-(2×1), with one H on each dimer atom", "note": "3d5/2 of Sn in C6H18N3Sn, bonded to 3 N, and to Si of the surface; counted from free Sn(NMe2)4's Sn bonded to 4 N; its sort is unchecked against measurements", "r²SCAN": -1.07, "HSE06": -1.14, "PBEsol": -1.09}, {"member": "Si(100)-(2×1), with one OH and one H on each dimer, and every OH on the same side of the row", "note": "3d5/2 of Sn in C6H19N3Sn, bonded to 3 N, and to Si of the surface; counted from free Sn(NMe2)4's Sn bonded to 4 N; its sort is unchecked against measurements", "r²SCAN": -0.38, "HSE06": -0.37, "PBEsol": -0.48}]}, {"quantity": "N 1s binding energy from the clean face's vacuum level, in eV", "methods_and_checks": ["Plane-wave PAW DFT in VASP 6.6.1, as the difference of total energies with and without a core hole, corrected on a surface for the hole's periodic images. Each functional takes the same structure, which r²SCAN+rVV10 in our DFT code relaxed, mostly from a learned potential's proposal. Each element's binding energies are tied to one measured line, so the functionals' agreement on their size shows little, and it's their changes between members that test them. The runs have a frozen core, and on our test molecules r²SCAN's 2p shifts of Al, Si, P and S were on average 6 to 7% larger than all-electron PySCF's, by up to 0.6 eV, and some metals' were off by as large a share or more. A small shift whose initial- and final-state parts nearly cancel can be off by a larger one. A member with unlike atoms of an element gives the sort that its note names. Unless the quantity names an element, that atom can be of another element from one member to the next, as the one that binds comes first. Outside metals each face has its own zero, its vacuum level, so a change of binding energy between faces includes that of their potentials, and spectra wouldn't show it as it stands. Members can differ in their site and coverage, and their own records have the known errors."], "members": [{"member": "bare Si(100), with buckled dimers (p(2×2))", "note": "1s of N in C6H18N3Sn, bonded to 2 C and Sn, and to Si of the surface; its sort is unchecked against measurements", "r²SCAN": 404.34, "HSE06": 404.35, "PBEsol": 404.37}, {"member": "Si(100)-(2×1), with one Cl on each dimer atom", "note": "1s of N in C2H6N, bonded to 2 C, and to Si of the surface; the mean of 1 at 403.34 and 1 at 404.11 in r²SCAN; its sort is unchecked against measurements", "r²SCAN": 403.72, "HSE06": 403.77, "PBEsol": 403.79}, {"member": "Si(100)-(2×1), with one F on each dimer atom", "note": "1s of N in C2H6N, bonded to 2 C, and to Si of the surface; its sort is unchecked against measurements", "r²SCAN": 404.02, "HSE06": 404.07, "PBEsol": 404.12}, {"member": "Si(100)-(2×1), with one H on each dimer atom", "note": "1s of N in C2H6N, bonded to 2 C, and to Si of the surface; its sort is unchecked against measurements", "r²SCAN": 402.79, "HSE06": 402.79, "PBEsol": 402.9}, {"member": "Si(100)-(2×1), with one OH and one H on each dimer, and every OH on the same side of the row", "note": "1s of N in C2H6N, bonded to 2 C, and to Si of the surface; its sort is unchecked against measurements", "r²SCAN": 402.96, "HSE06": 403.01, "PBEsol": 403.02}], "agreement": {"margin": 0.1, "all methods": {"on_each_member's_sign": {"agree": 5, "disagree": 0}, "on_each_pair's_order": {"agree": 10, "disagree": 0}}, "HSE06 against r²SCAN": {"on_each_member's_sign": {"agree": 5, "disagree": 0}, "on_each_pair's_order": {"agree": 10, "disagree": 0}, "mean_difference": 0.032, "mean_absolute_difference_as_percent_of_the_mean_size": 0.0, "mean_absolute_difference_in_changes_between_members_as_percent_of_their_mean_size": 3.4}, "PBEsol against r²SCAN": {"on_each_member's_sign": {"agree": 5, "disagree": 0}, "on_each_pair's_order": {"agree": 10, "disagree": 0}, "mean_difference": 0.074, "mean_absolute_difference_as_percent_of_the_mean_size": 0.0, "mean_absolute_difference_in_changes_between_members_as_percent_of_their_mean_size": 4.8}}}, {"quantity": "shift from free Sn(NMe2)4's N bonded to 2 C and Sn, in eV", "methods_and_checks": ["Plane-wave PAW DFT in VASP 6.6.1, as the difference of total energies with and without a core hole, corrected on a surface for the hole's periodic images. Each functional takes the same structure, which r²SCAN+rVV10 in our DFT code relaxed, mostly from a learned potential's proposal. Each element's binding energies are tied to one measured line, so the functionals' agreement on their size shows little, and it's their changes between members that test them. The runs have a frozen core, and on our test molecules r²SCAN's 2p shifts of Al, Si, P and S were on average 6 to 7% larger than all-electron PySCF's, by up to 0.6 eV, and some metals' were off by as large a share or more. A small shift whose initial- and final-state parts nearly cancel can be off by a larger one. A member with unlike atoms of an element gives the sort that its note names. Unless the quantity names an element, that atom can be of another element from one member to the next, as the one that binds comes first. Outside metals each face has its own zero, its vacuum level, so a change of binding energy between faces includes that of their potentials, and spectra wouldn't show it as it stands. Members can differ in their site and coverage, and their own records have the known errors."], "members": [{"member": "bare Si(100), with buckled dimers (p(2×2))", "note": "1s of N in C6H18N3Sn, bonded to 2 C and Sn, and to Si of the surface; counted from free Sn(NMe2)4's N bonded to 2 C and Sn; its sort is unchecked against measurements", "r²SCAN": 0.96, "HSE06": 0.91, "PBEsol": 0.83}, {"member": "Si(100)-(2×1), with one Cl on each dimer atom", "note": "1s of N in C2H6N, bonded to 2 C, and to Si of the surface; the mean of 1 at -0.04 and 1 at 0.73 in r²SCAN; counted from free Sn(NMe2)4's N bonded to 2 C and Sn; its sort is unchecked against measurements", "r²SCAN": 0.34, "HSE06": 0.33, "PBEsol": 0.24}, {"member": "Si(100)-(2×1), with one F on each dimer atom", "note": "1s of N in C2H6N, bonded to 2 C, and to Si of the surface; counted from free Sn(NMe2)4's N bonded to 2 C and Sn; its sort is unchecked against measurements", "r²SCAN": 0.64, "HSE06": 0.63, "PBEsol": 0.58}, {"member": "Si(100)-(2×1), with one H on each dimer atom", "note": "1s of N in C2H6N, bonded to 2 C, and to Si of the surface; counted from free Sn(NMe2)4's N bonded to 2 C and Sn; its sort is unchecked against measurements", "r²SCAN": -0.58, "HSE06": -0.65, "PBEsol": -0.65}, {"member": "Si(100)-(2×1), with one OH and one H on each dimer, and every OH on the same side of the row", "note": "1s of N in C2H6N, bonded to 2 C, and to Si of the surface; counted from free Sn(NMe2)4's N bonded to 2 C and Sn; its sort is unchecked against measurements", "r²SCAN": -0.42, "HSE06": -0.43, "PBEsol": -0.53}], "agreement": {"margin": 0.1, "all methods": {"on_each_member's_sign": {"agree": 5, "disagree": 0}, "on_each_pair's_order": {"agree": 10, "disagree": 0}}, "HSE06 against r²SCAN": {"on_each_member's_sign": {"agree": 5, "disagree": 0}, "on_each_pair's_order": {"agree": 10, "disagree": 0}, "mean_difference": -0.03, "mean_absolute_difference_as_percent_of_the_mean_size": 5.1, "mean_absolute_difference_in_changes_between_members_as_percent_of_their_mean_size": 3.9}, "PBEsol against r²SCAN": {"on_each_member's_sign": {"agree": 5, "disagree": 0}, "on_each_pair's_order": {"agree": 10, "disagree": 0}, "mean_difference": -0.094, "mean_absolute_difference_as_percent_of_the_mean_size": 16.0, "mean_absolute_difference_in_changes_between_members_as_percent_of_their_mean_size": 4.3}}}, {"quantity": "C 1s binding energy from the clean face's vacuum level, in eV", "methods_and_checks": ["Plane-wave PAW DFT in VASP 6.6.1, as the difference of total energies with and without a core hole, corrected on a surface for the hole's periodic images. Each functional takes the same structure, which r²SCAN+rVV10 in our DFT code relaxed, mostly from a learned potential's proposal. Each element's binding energies are tied to one measured line, so the functionals' agreement on their size shows little, and it's their changes between members that test them. The runs have a frozen core, and on our test molecules r²SCAN's 2p shifts of Al, Si, P and S were on average 6 to 7% larger than all-electron PySCF's, by up to 0.6 eV, and some metals' were off by as large a share or more. A small shift whose initial- and final-state parts nearly cancel can be off by a larger one. A member with unlike atoms of an element gives the sort that its note names. Unless the quantity names an element, that atom can be of another element from one member to the next, as the one that binds comes first. Outside metals each face has its own zero, its vacuum level, so a change of binding energy between faces includes that of their potentials, and spectra wouldn't show it as it stands. Members can differ in their site and coverage, and their own records have the known errors."], "members": [{"member": "bare Si(100), with buckled dimers (p(2×2))", "note": "1s of C in C6H18N3Sn, bonded to 3 H and N; its sort is unchecked against measurements", "r²SCAN": 290.84, "HSE06": 290.83, "PBEsol": 290.7}, {"member": "Si(100)-(2×1), with one Cl on each dimer atom", "note": "1s of C in C2H6N, bonded to 3 H and N; its sort is unchecked against measurements", "r²SCAN": 290.32, "HSE06": 290.34, "PBEsol": 290.22}, {"member": "Si(100)-(2×1), with one F on each dimer atom", "note": "1s of C in C2H6N, bonded to 3 H and N; its sort is unchecked against measurements", "r²SCAN": 291.14, "HSE06": 291.16, "PBEsol": 291.07}, {"member": "Si(100)-(2×1), with one H on each dimer atom", "note": "1s of C in C2H6N, bonded to 3 H and N; its sort is unchecked against measurements", "r²SCAN": 289.8, "HSE06": 289.79, "PBEsol": 289.71}, {"member": "Si(100)-(2×1), with one OH and one H on each dimer, and every OH on the same side of the row", "note": "1s of C in C2H6N, bonded to 3 H and N; its sort is unchecked against measurements", "r²SCAN": 289.98, "HSE06": 290.02, "PBEsol": 289.85}], "agreement": {"margin": 0.1, "all methods": {"on_each_member's_sign": {"agree": 5, "disagree": 0}, "on_each_pair's_order": {"agree": 10, "disagree": 0}}, "HSE06 against r²SCAN": {"on_each_member's_sign": {"agree": 5, "disagree": 0}, "on_each_pair's_order": {"agree": 10, "disagree": 0}, "mean_difference": 0.012, "mean_absolute_difference_as_percent_of_the_mean_size": 0.0, "mean_absolute_difference_in_changes_between_members_as_percent_of_their_mean_size": 3.7}, "PBEsol against r²SCAN": {"on_each_member's_sign": {"agree": 5, "disagree": 0}, "on_each_pair's_order": {"agree": 10, "disagree": 0}, "mean_difference": -0.106, "mean_absolute_difference_as_percent_of_the_mean_size": 0.0, "mean_absolute_difference_in_changes_between_members_as_percent_of_their_mean_size": 5.1}}}, {"quantity": "shift from free Sn(NMe2)4's C bonded to 3 H and N, in eV", "methods_and_checks": ["Plane-wave PAW DFT in VASP 6.6.1, as the difference of total energies with and without a core hole, corrected on a surface for the hole's periodic images. Each functional takes the same structure, which r²SCAN+rVV10 in our DFT code relaxed, mostly from a learned potential's proposal. Each element's binding energies are tied to one measured line, so the functionals' agreement on their size shows little, and it's their changes between members that test them. The runs have a frozen core, and on our test molecules r²SCAN's 2p shifts of Al, Si, P and S were on average 6 to 7% larger than all-electron PySCF's, by up to 0.6 eV, and some metals' were off by as large a share or more. A small shift whose initial- and final-state parts nearly cancel can be off by a larger one. A member with unlike atoms of an element gives the sort that its note names. Unless the quantity names an element, that atom can be of another element from one member to the next, as the one that binds comes first. Outside metals each face has its own zero, its vacuum level, so a change of binding energy between faces includes that of their potentials, and spectra wouldn't show it as it stands. Members can differ in their site and coverage, and their own records have the known errors."], "members": [{"member": "bare Si(100), with buckled dimers (p(2×2))", "note": "1s of C in C6H18N3Sn, bonded to 3 H and N; counted from free Sn(NMe2)4's C bonded to 3 H and N; its sort is unchecked against measurements", "r²SCAN": -0.13, "HSE06": -0.16, "PBEsol": -0.25}, {"member": "Si(100)-(2×1), with one Cl on each dimer atom", "note": "1s of C in C2H6N, bonded to 3 H and N; counted from free Sn(NMe2)4's C bonded to 3 H and N; its sort is unchecked against measurements", "r²SCAN": -0.64, "HSE06": -0.64}, {"member": "Si(100)-(2×1), with one F on each dimer atom", "note": "1s of C in C2H6N, bonded to 3 H and N; counted from free Sn(NMe2)4's C bonded to 3 H and N; its sort is unchecked against measurements", "r²SCAN": 0.17, "HSE06": 0.18, "PBEsol": 0.12}, {"member": "Si(100)-(2×1), with one H on each dimer atom", "note": "1s of C in C2H6N, bonded to 3 H and N; counted from free Sn(NMe2)4's C bonded to 3 H and N; its sort is unchecked against measurements", "r²SCAN": -1.17, "HSE06": -1.19, "PBEsol": -1.23}, {"member": "Si(100)-(2×1), with one OH and one H on each dimer, and every OH on the same side of the row", "note": "1s of C in C2H6N, bonded to 3 H and N; counted from free Sn(NMe2)4's C bonded to 3 H and N; its sort is unchecked against measurements", "r²SCAN": -0.99, "HSE06": -0.97, "PBEsol": -1.1}]}, {"quantity": "shift from the substrate's own line, of a surface atom that the species has changed, in eV", "methods_and_checks": ["Plane-wave PAW DFT in VASP 6.6.1, as the difference of total energies with and without a core hole, corrected on a surface for the hole's periodic images. Each functional takes the same structure, which r²SCAN+rVV10 in our DFT code relaxed, mostly from a learned potential's proposal. Each element's binding energies are tied to one measured line, so the functionals' agreement on their size shows little, and it's their changes between members that test them. The runs have a frozen core, and on our test molecules r²SCAN's 2p shifts of Al, Si, P and S were on average 6 to 7% larger than all-electron PySCF's, by up to 0.6 eV, and some metals' were off by as large a share or more. A small shift whose initial- and final-state parts nearly cancel can be off by a larger one. A member with unlike atoms of an element gives the sort that its note names. Unless the quantity names an element, that atom can be of another element from one member to the next, as the one that binds comes first. Outside metals each face has its own zero, its vacuum level, so a change of binding energy between faces includes that of their potentials, and spectra wouldn't show it as it stands. Members can differ in their site and coverage, and their own records have the known errors."], "members": [{"member": "bare Si(100), with buckled dimers (p(2×2))", "note": "2p3/2 of surface Si bonded to 3 Si, and to N of the species; its sort is unchecked against measurements", "r²SCAN": 0.63, "HSE06": 0.65, "PBEsol": 0.56}, {"member": "Si(100)-(2×1), with one Cl on each dimer atom", "note": "2p3/2 of surface Si bonded to 3 Si, and to N of the species; its sort is unchecked against measurements", "r²SCAN": 0.52, "HSE06": 0.53, "PBEsol": 0.44}, {"member": "Si(100)-(2×1), with one F on each dimer atom", "note": "2p3/2 of surface Si bonded to 3 Si, and to N of the species; its sort is unchecked against measurements", "r²SCAN": 0.43, "HSE06": 0.44, "PBEsol": 0.36}, {"member": "Si(100)-(2×1), with one H on each dimer atom", "note": "2p3/2 of surface Si bonded to H and 2 Si, and to N of the species; its sort is unchecked against measurements", "r²SCAN": 0.6, "HSE06": 0.59, "PBEsol": 0.46}, {"member": "Si(100)-(2×1), with one OH and one H on each dimer, and every OH on the same side of the row", "note": "2p3/2 of surface Si bonded to O and 2 Si, and to N of the species; its sort is unchecked against measurements", "r²SCAN": 1.4, "HSE06": 1.38, "PBEsol": 1.2}], "agreement": {"margin": 0.1, "all methods": {"on_each_member's_sign": {"agree": 5, "disagree": 0}, "on_each_pair's_order": {"agree": 6, "disagree": 0, "too_close_to_tell": 4}}, "HSE06 against r²SCAN": {"on_each_member's_sign": {"agree": 5, "disagree": 0}, "on_each_pair's_order": {"agree": 7, "disagree": 0, "too_close_to_tell": 3}, "mean_difference": 0.002, "mean_absolute_difference_as_percent_of_the_mean_size": 2.0, "mean_absolute_difference_in_changes_between_members_as_percent_of_their_mean_size": 4.9}, "PBEsol against r²SCAN": {"on_each_member's_sign": {"agree": 5, "disagree": 0}, "on_each_pair's_order": {"agree": 6, "disagree": 0, "too_close_to_tell": 4}, "mean_difference": -0.112, "mean_absolute_difference_as_percent_of_the_mean_size": 15.6, "mean_absolute_difference_in_changes_between_members_as_percent_of_their_mean_size": 16.1}}}]}